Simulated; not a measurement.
{"formula": "Y2Cr3O12", "space_group": "Fddd", "property": "elastic stiffness", "method": {"name": "r²SCAN, from the stresses under strains of about 1% with the atoms relaxed, at 0 K", "program": "dft", "known_error": "In our tests of r²SCAN on semiconductors and insulators without moments, the bulk modulus was typically 6% from the measured one (167 crystals), and the shear modulus 4%, mostly too high (57)."}, "notes": ["The constants are the independent ones, in Voigt's notation, with x along a and y in the plane of a and b.", "The first three moduli are a polycrystal's, as Hill's means of Reuss's and Voigt's bounds, and they give the sound speeds and the Debye temperature. The hydrostatic bulk modulus is a single crystal's, in the limit of zero pressure. The minimum conductivity is Cahill's estimate of what vibrations alone would carry in the same solid fully disordered, at high temperature, and isn't the crystal's.", "An elastically stable crystal can still have unstable vibrations.", "The remaining notes are on the crystal's structure and ground state.", "The gap in r²SCAN is typically 20 to 30% too narrow, by our tests."], "caution": "Some of these results are doubtful; see the notes after them.", "structure": {"origin_choice": 2, "cell": {"a": 6.214, "b": 10.085, "c": 30.185}, "sites": [["Y", "16g", 0.125, 0.125, 0.2949], ["Cr", "8a", 0.125, 0.125, 0.125], ["Cr", "16g", 0.125, 0.125, 0.4607], ["O", "32h", 0.0246, 0.2808, 0.3434], ["O", "32h", 0.0349, 0.2867, 0.6807], ["O", "32h", 0.0451, 0.2837, 0.0092]], "relaxed_in": "r²SCAN", "starting_structure": "a calculated one from the Materials Project"}, "values": {"bulk_modulus_GPa": 74.6, "shear_modulus_GPa": 31.1, "young_modulus_GPa": 81.8, "poisson_ratio": 0.32, "elastically_stable": true, "elastic_constants_GPa": {"C11": 194, "C12": 44.0, "C13": 39.6, "C22": 98.8, "C23": 70.4, "C33": 87.3, "C44": 51.8, "C55": 24.8, "C66": 31.4}, "density_g_per_cm3": 3.69, "hydrostatic_bulk_modulus_GPa": 72.8, "bulk_modulus_bounds_GPa": [72.8, 76.5], "shear_modulus_bounds_GPa": [25.4, 36.7], "universal_anisotropy_index": 2.3, "bulk_over_shear_modulus": 2.4, "young_moduli_along_x_y_z_GPa": [173, 41.2, 36.7], "linear_compressibilities_along_x_y_z_per_TPa": [2.84, 3.79, 7.11], "longitudinal_sound_speed_km_per_s": 5.61, "transverse_sound_speed_km_per_s": 2.9, "mean_sound_speed_km_per_s": 3.25, "debye_temperature_K": 402, "minimum_lattice_thermal_conductivity_W_per_m_K": 1.1}, "ground_state": {"method": "r²SCAN", "program": "dft", "energy_above_hull_meV_per_atom": 13, "magnetic_order": "none"}, "notes_on_the_results": {"notes": ["The crystal is so anisotropic that its polycrystal's shear modulus, and what follows from that, is only a rough guide.", "The remaining notes are on the crystal's structure and ground state.", "The crystal lies 13 meV per atom above another structure of this formula, one built by analogy with a form of Y₂Mo₃O₁₂, in space group Pba2."]}, "run_times": {"this_property": ["r²SCAN relaxation in a fixed cell for the elastic constants, 7 runs (34 atoms, 36 k-points): from 11 s (2 steps) to 63 s (5 steps) on 16 vCPUs, summing to 3.1 min."]}}